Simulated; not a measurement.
{"formula": "LaCO", "space_group": "C2/m", "property": "lattice thermal conductivity", "of": {"temperature_K": 600}, "method": {"name": "the phonons' Boltzmann equation with three-phonon, four-phonon and isotope scattering, and wave-like tunnelling between branches, on forces from r²SCAN", "program": "The DFT code, phono3py 4.13 and FourPhonon 1.3, with our own scripts for the force constants", "known_error": "In our tests near 300 K, some in PBEsol, crystals that were too anharmonic for this method or had imaginary modes came out at 0.3 to 4 times the measured value."}, "notes": ["The crystal is taken as perfectly ordered, and any mixing of its elements on one kind of site, as in a solid solution, would usually lower the conductivity, and greatly if their masses differ widely.", "Wavevectors q are in the reciprocal axes of the conventional cell.", "The remaining notes are on the crystal's structure and ground state.", "The gap in r²SCAN is typically 20 to 30% too narrow, by our tests."], "caution": "Some of these results are doubtful; see the notes after them.", "values": {"conductivity_W_per_m_K": null}, "structure": {"cell": {"a": 7.087, "b": 4.003, "c": 7.351, "beta": 95.47}, "sites": [["La", "4i", 0.184, 0, 0.2077], ["C", "4i", 0.4594, 0, 0.5718], ["O", "4i", 0.1524, 0, 0.8794]], "relaxed_in": "r²SCAN", "starting_structure": "a calculated one from the Materials Project"}, "ground_state": {"method": "r²SCAN", "program": "dft", "energy_above_hull_meV_per_atom": 34, "magnetic_order": "none"}, "notes_on_the_results": {"notes": ["The conductivity isn't settled, since the calculation gives its phonons a mean width of 40.4% of their frequencies, counting none as over 100%, which is too wide for the method, whose limit is 8%. That width may be the method's error, since the crystal has stiff bonds, with phonons up to 1920 cm⁻¹, and where such bonds swing, as in a molecular ion, this method can overstate four-phonon scattering. Without four-phonon scattering, whose calculated rates are unsure once they are so high, the mean width would be 3.9%. The fitted force constants give no imaginary phonon.", "The solution itself came to 1.20 W/(m K), as a mean over directions. That and the figures below may be far off, and count as no values. In our tests, crystals that were too anharmonic mostly came out at 0.4 to 0.9 times their measured conductivities, but CuI at 4 times. The force constants were fitted to the forces in 244 randomly displaced supercells, with Born charges found by perturbation theory with r²SCAN.", "By direction, the solution came to 1.37 W/(m K) along a, 0.98 along b and 1.35 along c, and its principal values are 0.84, 0.98 and 1.79. The lowest lies 42° from the normal to a and b.", "The heat capacity is 2.21 MJ/(m³ K). In displacements as large as classical thermal motion's, the cubic forces are 24% of the harmonic ones. The strongest bonds set that figure, which says little of a loosely held atom. Over all the modes, most of which carry little heat, the phonons' widths are on average 40.4% of their frequencies, and would be 3.9% without four-phonon scattering. Four-phonon collisions make 66% of the scattering of those that carry the heat.", "Half of the heat is carried by phonons below 100 cm⁻¹, and nine tenths below 326, in a spectrum that reaches 1920 and whose widest gap runs from 525 to 1919. Half is carried by free paths of over 1.7 nm, in modes that hold 3.6% of the heat capacity. Half is carried by phonons that are faster than 2.6 km/s, and half by those that live longer than 0.75 ps. These medians follow whichever modes still carry the heat, so more scattering can raise them. Those figures are of the mean over directions. In the worst one, half of the heat is carried by modes that hold 1.5% of the heat capacity, and the carriers' velocities have a median component that way of 1.7 km/s, and their lifetimes a median of 0.86 ps. In the best, those are 1.5%, 2.0 km/s and 0.78 ps.", "By frequency, in steps of 50 cm⁻¹ from zero, the shares of the heat are 23, 27, 30, 7, 1, 1, 3, 3 and 3%, with 3% above 450. By branch, counted from the lowest at each wavevector, the first 6 carry 9, 27, 22, 13, 15 and 1%, and the other 12 together 13%.", "These are the 8 modes with the largest shares of the heat on this mesh of 1,890 wavevectors, each with its number of equivalent wavevectors, its frequency, speed and lifetime, and their joint share: branch 3 at q = (1/9, 0, 0), ×2, 30 cm⁻¹, 5.6 km/s, 16 ps, 6.1%; branch 2 at q = (0, 1/15, 0), ×2, 16 cm⁻¹, 2.8 km/s, 16 ps, 1.8%; branch 3 at q = (0, 0, 1/7), ×2, 32 cm⁻¹, 5.1 km/s, 2.5 ps, 1.1%; branch 3 at q = (2/9, 0, 0), ×2, 58 cm⁻¹, 5.3 km/s, 3.0 ps, 0.8%; branch 2 at q = (0, 1/15, 1/7), ×4, 25 cm⁻¹, 2.9 km/s, 3.7 ps, 0.8%; branch 3 at q = (1/3, 0, 0), ×2, 85 cm⁻¹, 4.8 km/s, 3.8 ps, 0.8%; branch 2 at q = (0, 0, 1/7), ×2, 18 cm⁻¹, 3.0 km/s, 5.3 ps, 0.8%; branch 2 at q = (1/9, 2/15, 0), ×4, 35 cm⁻¹, 2.8 km/s, 4.9 ps, 0.7%. The modes nearest Γ also stand for the longer waves that the mesh misses, so their shares, and those of the lowest frequencies, depend on the mesh. The four-phonon rates are sampled at random, so the lifetime and share of a mode that is scattered mostly that way can be far off.", "It would be the same with one isotope of each element, and the same by relaxation times, which treat every collision as resisting the flow. Tunnelling between modes gives 55% of it, or 0.66 W/(m K), which is left out of the shares of the heat above. Our own correction for the longest sound waves, which phono3py's mesh samples poorly, gives 3% of the conductivity. In grains of 100 nm, whose walls scatter every phonon, it is 1.17 W/(m K), or 98% as much. Of the heat in those grains, tunnelling aside, half is carried below 104 cm⁻¹ and nine tenths below 335, and the lowest three branches carry 56%. With the bulk crystal's tunnelling, the conductivity within such a grain is 1.30 W/(m K) along a, 0.95 along b and 1.34 along c. Tunnelling isn't calculated again for the mean values with one isotope of each element and in grains, but is held at 0.66 W/(m K). No value is given without four-phonon scattering, since it came out over three times as high or unphysical, as can happen where a mode has almost no three-phonon decay on the mesh.", "By the fitted force constants, the lowest optical mode at Γ is 91 cm⁻¹, moving the atoms mostly along b, with 92% of its kinetic energy on La; and the lowest mode of the waves that double the cell, at q = (0, 0, 1/2), is 30 cm⁻¹, moving the atoms mostly along b, with 84% of its kinetic energy on La. Under 40 cm⁻¹ the fit can be off by tens of cm⁻¹, and can hide a weak instability.", "At 600 K its phonons are strongly damped. Heat then also shifts their frequencies, which is left out, and can change the value by a third or more. The widths and the four-phonon share may be too high, and the conductivity too low, since the crystal has stiff bonds, with phonons up to 1920 cm⁻¹, and where such bonds swing, as in a molecular ion, this method can overstate four-phonon scattering.", "A separate calculation of its harmonic spectrum, by frozen waves, found no imaginary mode at its own wavevectors."]}, "run_times": {"this_property": ["Drawing of randomly displaced supercells: 1 s on 4 vCPUs (AMD EPYC).", "r²SCAN single point, 248 runs: from 6 s (18 atoms, 2×2×2 k-mesh) to 21 s (30 atoms, 12 k-points) on 4 vCPUs (AMD EPYC), summing to 50 min.", "r²SCAN DFPT permittivity and Born charges with their ground state (6 atoms, 96 k-points, further k-points of its own for the field's response): 7 s on 16 vCPUs (AMD EPYC).", "phono3py and FourPhonon, phonon Boltzmann transport with three-phonon scattering and randomly sampled four-phonon processes, after a fit of force constants to given forces (6 atoms, 1,890 three-phonon q-points): 5.2 min on 16 vCPUs (Intel Xeon).", "Together these used 4.7 vCPU-hours."]}}